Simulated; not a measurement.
{"formula": "ScMgAu6", "space_group": "C2/m", "property": "Bader charges", "method": {"name": "r²SCAN, with Bader's analysis of the density", "program": "our DFT code", "known_error": "In our tests on over 100 crystals, our DFT code's and VASP's mean charges of an element differed by 0.01 e in the median, and by about 0.3 e at most, in perchlorates, where our DFT code's match a calculation with all the electrons."}, "notes": ["A Bader charge is not an oxidation state: in a salt it's usually smaller, and in an alloy it also counts how the atoms share the space.", "Our own script averages the atoms' charges, and gives any maximum of the density on a bond between two like atoms of a non-metal or metalloid to those atoms.", "Electrons between the atoms, as in an electride, count as an atom's unless the density has a maximum there.", "The values leave out spin–orbit coupling."], "structure": {"cell": {"a": 9.19, "b": 4.138, "c": 8.312, "beta": 116.81}, "sites": [["Sc", "2a", 0, 0, 0], ["Mg", "2c", 0, 0, 0.5], ["Au", "4i", 0.2487, 0, 0.3752], ["Au", "4i", 0.2515, 0, 0.8754], ["Au", "4i", 0.4999, 0, 0.748]], "relaxed_in": "r²SCAN", "starting_structure": "a calculated one from the Alexandria database"}, "values": {"mean_charges_e": {"Sc": 1.72, "Mg": 1.65, "Au": -0.56}, "mean_basin_volumes_Å3": {"Sc": 10.2, "Mg": 5.7, "Au": 20.9}}, "ground_state": {"method": "r²SCAN", "program": "our DFT code", "energy_above_hull_meV_per_atom": 25, "magnetic_order": "none"}, "run_times": {"this_property": ["Our DFT code, r²SCAN single point with Bader charges (8 atoms, 576 k-points): 13 s on 16 vCPUs (AMD EPYC)."]}}